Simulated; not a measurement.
{"formula": "AgGaSn3", "space_group": "C2/m", "property": "Bader charges", "method": {"name": "r²SCAN, with Bader's analysis of the density", "program": "our DFT code", "known_error": "In our tests on over 100 crystals, our DFT code's and VASP's mean charges of an element differed by 0.01 e in the median, and by about 0.3 e at most, in perchlorates, where our DFT code's match a calculation with all the electrons."}, "notes": ["Sites are numbered by element in the order of the structure's list, and are given only where an element's atoms differ by 0.05 e or more.", "A Bader charge is not an oxidation state: in a salt it's usually smaller, and in an alloy it also counts how the atoms share the space.", "Our own script averages the atoms' charges, and gives any maximum of the density on a bond between two like atoms of a non-metal or metalloid to those atoms.", "Electrons between the atoms, as in an electride, count as an atom's unless the density has a maximum there.", "The values leave out spin–orbit coupling.", "The remaining notes are on the crystal's structure and ground state.", "r²SCAN puts grey tin, the reference for Sn, about 0.1 eV per atom too far below white tin, the metal (against the real difference in Mehl et al., arXiv:2010.07168). So a metal's formation energy can be about 0.1 eV too high for each Sn atom, as our fit to measured intermetallics also finds, with a wide scatter. That changes its energy above the hull only where elemental Sn is a competing phase."], "structure": {"cell": {"a": 9.748, "b": 9.54, "c": 6.632, "beta": 123.88}, "sites": [["Ag", "4i", 0.2213, 0, 0.3341], ["Ga", "4i", 0.4636, 0, 0.2592], ["Sn", "4i", 0.1201, 0, 0.8279], ["Sn", "8j", 0.1723, 0.2992, 0.2284]], "relaxed_in": "r²SCAN", "starting_structure": "a calculated one from the Alexandria database"}, "values": {"mean_charges_e": {"Ag": -0.31, "Ga": 0.06, "Sn": 0.08}, "charges_of_unlike_sites_e": {"Sn1": 0.13, "Sn2": 0.06}, "mean_basin_volumes_Å3": {"Ag": 21.2, "Ga": 20.9, "Sn": 28.6}}, "ground_state": {"method": "r²SCAN", "program": "our DFT code", "energy_above_hull_meV_per_atom": 179, "magnetic_order": "none"}, "run_times": {"this_property": ["Our DFT code, r²SCAN single point with Bader charges (10 atoms, 360 k-points): 27 s on 16 vCPUs (Intel Xeon)."]}}